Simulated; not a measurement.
{"formula": "Y3AgAu", "space_group": "Cmcm", "property": "relaxed structure and formation energy", "method": {"name": "r²SCAN", "program": "our DFT code", "known_error": "On alloys and other crystals with few anions or none in our tests, it missed measured formation enthalpies by 0.05 eV per atom and volumes by 1.5% on average. Its competing phases and elements may have used any of our builds. Put on one zero, their energies agreed within 0.13 meV per atom in nine of ten, but about one magnetic run in fifty ended in another state."}, "notes": ["A learned potential took the relaxation's first steps, and DFT finished it. No distortion of lower symmetry was looked for, except any that an order of spins or orbitals brings, so the crystal may be unstable against one.", "The values with spin–orbit coupling rest on a further run, with no atom moved and the spins started along c. All the others leave it out. In our tests on six compounds, our DFT code and VASP differed by 0.01 eV per atom on average in the coupling's effect on the formation energy.", "The hull is built from a list of measured and predicted phases of these elements, in the same method. Most of those were relaxed by a learned potential and then loosely by DFT, which in a few left the potential's cell as it was.", "In our tests the cohesive energies of 22 transition metals missed by 0.4 eV per atom on average, and a compound carries its elements' errors in proportion.", "The states at the Fermi level are averaged over about 0.1 eV.", "A label such as Y1 counts that element's sites, in the structure's order.", "The formation energy is relative to hcp Y (ferromagnetic in r²SCAN, unlike the real metal; the moments lower that metal by about 40 meV per Y atom), fcc Ag and fcc Au.", "Our list of phases has no other structure of this formula, so none was compared.", "r²SCAN can give a metal moments that are too large, or that the real one lacks, and can choose the wrong order."], "structure": {"cell": {"a": 5.104, "b": 19.49, "c": 5.105}, "sites": [["Y", "4c", 0, 0.0659, 0.25], ["Y", "4c", 0, 0.2498, 0.25], ["Y", "4c", 0, 0.4333, 0.25], ["Ag", "4c", 0, 0.8449, 0.25], ["Au", "4c", 0, 0.6579, 0.25]], "relaxed_in": "r²SCAN", "before_relaxation": {"source": "a calculated one from the Alexandria database", "space_group": "Cmcm", "cell": {"a": 5.097, "b": 19.766, "c": 5.098}, "sites": [["Y", "4c", 0, 0.0651, 0.25], ["Y", "4c", 0, 0.2498, 0.25], ["Y", "4c", 0, 0.434, 0.25], ["Ag", "4c", 0, 0.8429, 0.25], ["Au", "4c", 0, 0.6596, 0.25]]}}, "values": {"formation_energy_eV_per_atom": -0.495, "energy_above_hull_meV_per_atom": 60, "cohesive_energy_eV_per_atom": 4.23, "band_gap_eV": 0.0, "states_at_fermi_level_per_eV_per_atom": 0.54, "unenhanced_sommerfeld_coefficient_mJ_per_K2_per_mol_of_atoms": 1.28, "density_g_per_cm3": 7.48, "volume_Å3_per_atom": 25.39, "magnetic_order": "antiferromagnetic", "kind_of_order_is_decided_in_this_method": true, "net_moment_μB_per_formula_unit": 0.0, "formation_energy_with_spin_orbit_eV_per_atom": -0.508, "band_gap_with_spin_orbit_eV": 0.0, "states_at_fermi_level_with_spin_orbit_per_eV_per_atom": 0.56, "dimensions_of_bonding": 3, "is_polar": false, "nearest_neighbours_Å": {"Y–Ag": 3.08, "Y–Au": 3.11}, "neighbours": {"Y1": "2 Ag at 3.09 Å, 2 Au at 3.12 Å and 9 Y at 3.58 to 3.63 Å", "Y2": "4 Au at 3.12 Å, 4 Ag at 3.15 Å and 6 Y (2 at 3.58 and 4 at 3.61 Å)", "Y3": "2 Ag at 3.08 Å, 2 Au at 3.11 Å and 9 Y at 3.58 to 3.64 Å", "Ag": "8 Y (2 at 3.08, 2 at 3.09 and 4 at 3.15 Å) and 5 Au (4 at 3.61 and 1 at 3.64 Å)", "Au": "8 Y (2 at 3.11 and 6 at 3.12 Å) and 5 Ag (4 at 3.61 and 1 at 3.64 Å)"}, "lowest_mixture_of_other_formulas": [{"formula": "Y2Au", "space_group": "Pnma", "share_of_atoms": 0.6, "formation_energy_eV_per_atom": -0.709, "structure_is_from": "the Materials Project"}, {"formula": "YAg", "space_group": "Pm-3m", "share_of_atoms": 0.4, "formation_energy_eV_per_atom": -0.323, "structure_is_from": "the Materials Project"}], "energy_above_that_mixture_meV_per_atom": 60}, "run_times": {"relaxation_and_ground_state": ["The learned potential PET-MAD, first guess at the structure, which DFT may not use (10 atoms): 12 s on 4 vCPUs (AMD EPYC).", "Our DFT code, r²SCAN single point, 10 runs (10 atoms): from 16 s (189 k-points, light settings) to 61 s (189 k-points, spin-polarised, light settings) on 4 vCPUs (AMD EPYC), summing to 6.2 min.", "Our DFT code, r²SCAN single point, 17 runs (spin-polarised): from 10 s (10 atoms, 200 k-points, light settings) to 50 s (20 atoms, 192 k-points) on 16 vCPUs (AMD EPYC), summing to 9.4 min.", "Our DFT code, r²SCAN relaxation (10 atoms, 144 k-points, spin-polarised, 4 steps): 21 s on 16 vCPUs (AMD EPYC).", "Our DFT code, r²SCAN single point with band energies (20 atoms, 192 k-points, bands at 126 k-points, spin-polarised): 89 s on 16 vCPUs (AMD EPYC).", "Our DFT code, r²SCAN single point with density of states (20 atoms, 36 k-points, 288-point k-mesh for the density of states, spin-polarised): 30 s on 16 vCPUs (AMD EPYC).", "Our DFT code, r²SCAN+SOC single point with density of states (20 atoms, 36 k-points, 288-point k-mesh for the density of states): 2.5 min on 16 vCPUs (AMD EPYC).", "Together these used 4.2 vCPU-hours."]}}